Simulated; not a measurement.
{"formula": "B", "space_group": "Pnnm", "property": "point defect", "of": {"defect": "Al on B's site", "site": ["B", "4g", 0.3302, 0.9807, 0]}, "method": {"name": "HSE06 supercell at one k-point, with the atoms held where r²SCAN left them after a search in PBEsol, and corrected for its size", "program": "VASP 6.6.1, with our DFT code for the band gap and the permittivities, and pydefect 0.10.1 for the correction", "known_error": "This sort of defect wasn't checked systematically, but donors' levels deeper than 0.1 eV were 0.3 eV from measured ones on average, and anion vacancies' 0.5 eV."}, "notes": ["Only the nearest neighbours are listed, so longer bonds may be left out.", "The remaining notes are on the crystal's structure and ground state.", "A real form can lie above another if it is made at high pressure or temperature. DFT can also misrank two forms, as r²SCAN puts rutile above anatase, and hcp Co above bcc.", "The gap in r²SCAN is typically 20 to 30% too narrow, by our tests."], "caution": "The crystal's structure or ground state is in some doubt; see the notes after the results.", "structure": {"cell": {"a": 5.032, "b": 5.6, "c": 6.935}, "sites": [["B", "4g", 0.1479, 0.2292, 0], ["B", "4g", 0.3302, 0.9807, 0], ["B", "4g", 0.3357, 0.4924, 0], ["B", "8h", 0.1531, 0.4072, 0.2081], ["B", "8h", 0.1606, 0.7192, 0.1253]], "relaxed_in": "r²SCAN", "starting_structure": "a calculated one from the Materials Project"}, "values": {"host_band_gap_eV": 2.21, "stable_charges": [2, 1, 0], "transition_levels": [{"charges": "+2/+1", "above_valence_band_eV": 0.5, "below_conduction_band_eV": 1.71}, {"charges": "+1/0", "above_valence_band_eV": 0.81, "below_conduction_band_eV": 1.41}]}, "ground_state": {"method": "r²SCAN", "program": "our DFT code", "energy_above_hull_meV_per_atom": 29, "magnetic_order": "none"}, "notes_on_the_results": {"notes": ["Charges from +2 to −2 were calculated, in a supercell of 112 atoms whose images lie 10.1 Å apart. There, at one mean-value k-point, away from Γ, VASP relaxed 16 defect structures with PBEsol, and then, with r²SCAN, the best at each charge that the defect held. A relaxation stops, often at its first step in the second functional, once it is predicted to gain under 4 meV more in the first or 8 meV in the second, and that gain is counted. One that runs out of steps may have up to 50 meV left. The size correction (after Kumagai and Oba) uses a static permittivity of 9 to 21 by axis. Of three sites it is on the one that is lowest at a charge of 0, by 1.41 and 2.42 eV in PBEsol. Its other charges were started only there, and on another site its levels may differ. Of the five sites that B has, only three were calculated.", "VASP then ran HSE06 on three of the defect's structures and on the perfect cell, with the atoms held. Those are the states that were stable in r²SCAN or might become so, and the hybrid hasn't tested any other charge. The valence-band top is the perfect cell's highest level, moved by r²SCAN's step from its k-point to the true top, and the gap of 2.2 eV is HSE06's by our DFT code.", "As the Fermi level rises through the gap, the defect's charge goes from +2 to +1, then 0. (+2/+1) lies 0.50 eV above the valence-band top and 1.71 eV below the conduction-band bottom. (+1/0) lies 0.81 eV above the valence-band top and 1.41 eV below the conduction-band bottom. No negative state was found to be stable in the gap.", "Counting from the valence-band top, the study from r²SCAN's energies, in the same gap, has (+2/+1) at 0.59 eV; (+1/0) at 0.93 eV.", "At a charge of 0, it has 6 B at 1.91 to 2.15 Å, where B had 6 B at 1.67 to 2.07 Å. At a charge of +1, with one unpaired electron, it has 6 B at 1.93 to 2.14 Å, where B had 6 B at 1.67 to 2.07 Å. At a charge of +2, it has 6 B at 1.99 to 2.22 Å, where B had 6 B at 1.67 to 2.07 Å, and lies 0.3 Å off the site, and one B atom has moved 0.8 Å away from the defect's site.", "The remaining notes are on the crystal's structure and ground state.", "Another structure of this formula, a measured one (COD 9017847) in space group R-3m, lies 29 meV per atom below the crystal."]}, "run_times": {"this_property": ["Our DFT code, r²SCAN single point (28 atoms, 48 k-points): 5 s on 4 vCPUs (AMD EPYC).", "Our DFT code, HSE06 single point with band energies (28 atoms, 54 k-points, bands at 7 k-points): 84 s on 16 vCPUs (AMD EPYC).", "Our DFT code, r²SCAN single point with band energies (28 atoms, 108 k-points, bands at 4 k-points): 21 s on 4 vCPUs (AMD EPYC 7R43).", "Our DFT code, r²SCAN DFPT Γ-point phonons, permittivity and Born charges with their ground state (28 atoms, 72 k-points, further k-points of its own for the field's response): 5 s on one H100 GPU.", "pydefect, finite-size charge corrections, 17 runs: 2 s each on 4 vCPUs, summing to 34 s.", "Its runs, timed or not, include those on the perfect crystal, and the semilocal search for the defect's structures."]}}